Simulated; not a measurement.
{"formula": "Sr2Ir2ZnGa", "space_group": "Ibam", "property": "optical response and colour of a metal", "method": {"name": "r²SCAN", "program": "dft", "known_error": "In our tests on 21 metals, its reflectance near 633 nm missed the measured one by 4 percentage points in the median, but by 19 to 28 in copper, TiN and AuAl₂, and in an earlier test by 38 in VN."}, "notes": ["The spectrum is that of independent particles, without local fields or spin–orbit coupling. The free electrons' damping isn't calculated, but taken as 0.1 eV. The transitions between bands are smeared by 0.1 eV, and their lifetimes, which would smooth peaks and dips, are left out.", "A reflectance is a flat surface's at normal incidence, and the colour is that of its mirror reflection in daylight. They and ε are means over polarisations. The film is free-standing and has that mean ε, and the sunlight is AM1.5G. The sphere is far smaller than the wavelength, and a value for a range is a mean over photon energy.", "The lowest plasmon is taken as the first energy at which ε₁ rises through zero with an ε₂ under 2, or under 5 if that zero is sharp. The strongest peak of energy loss can lie far higher."], "values": {"unscreened_plasma_energy_of_free_electrons_eV": 3.35, "least_unscreened_plasma_energy_over_polarisations_eV": 1.49, "polarisation_of_plasmon_and_onset": "along c", "lowest_plasmon_eV": 5.96, "interband_onset_eV": null, "reflectance_percent": {"450 nm": 59, "550 nm": 57, "633 nm": 56, "650 nm": 57}, "permittivity_at_633_nm": {"ε1": -1.3, "ε2": 18}, "interband_ε2": {"0.5 eV": 53, "0.75 eV": 43, "1 eV": 23, "1.25 eV": 17, "1.5 eV": 22, "2 eV": 18, "3 eV": 13, "5 eV": 3.8}, "plasmonic_quality_−ε1/ε2_at_633_nm": 0.07, "colour_CIELAB": {"L*": 80, "a*": -1, "b*": -2, "C*": 3}, "sunlight_absorbed_by_an_opaque_piece_percent": 42, "daylight_through_a_10_nm_film_percent": 24, "width_of_hyperbolic_range_eV": 0.0, "absorption_of_a_small_sphere_in_water_um2_per_um3": {"400 to 700 nm": 15, "700 to 1350 nm": 5.3}, "mean_interband_ε2_from_800_to_2500_nm": 30}, "structure": {"cell": {"a": 6.209, "b": 13.908, "c": 6.222}, "sites": [["Sr", "8j", 0.2467, 0.1696, 0], ["Ir", "8j", 0.2412, 0.4085, 0], ["Zn", "4a", 0, 0, 0.25], ["Ga", "4b", 0.5, 0, 0.25]], "relaxed_in": "r²SCAN", "starting_structure": "a calculated one from the Alexandria database"}, "ground_state": {"method": "r²SCAN", "program": "dft", "energy_above_hull_meV_per_atom": 73, "magnetic_order": "none"}, "notes_on_the_results": {"notes": ["The free electrons' plasma energy is 3.35 eV (3.9 along a, 1.5 along b and 4.0 along c). The plasmon is given for light polarised along c, where the crystal conducts best. That polarisation's ε₁ first rises through zero at 1.36 eV, but with an ε₂ of 24 that is too damped to count as a plasmon. The lowest zero that is sharp, or has little loss, is the plasmon at 5.96 eV. By axis, the lowest plasmons are: 5.94 eV (a zero at 1.29 eV is too damped) along a, none under 8 eV (a zero at 0.21 eV is too damped) along b and 5.96 eV (a zero at 1.36 eV is too damped) along c.", "Up to 8 eV, the mean ε₂ of the transitions between bands has a local peak of 23 at 1.7 eV. For light polarised along c, the ε₂ of the transitions between bands is already over 1 at 0.3 eV, the lowest energy that is looked at, so no onset is given. A clear window, in which it stays under 1 just above the plasmon, is looked for only where the plasmon lies under 5 eV.", "At 633 nm, by axis, ε is −7.2 + 20i along a, 12 + 15i along b and −8.6 + 20i along c. Depending on the polarisation, it reflects 62% along a, 44% along b and 63% along c, a contrast of 19 points.", "The absorption of a small sphere of it in water has no strong, clear peak between 0.5 and 5 eV, but rises to 114 μm² per μm³ by 5 eV. The sphere's plasmon needs ε₁ near −3.5 and a small ε₂.", "From 1.38 eV to 2.70 eV, ε₁ is negative for one polarisation and positive for another, and that is the widest of several such stretches. But to count as hyperbolic it has to be larger in size than ε₂ in both, and no such range is 0.05 eV wide. Within that stretch it comes nearest at 2.36 eV, where ε is −7.5 + 16i along a, 15 + 25i along b and −7.2 + 16i along c."]}, "run_times": {"this_property": ["r²SCAN single point with independent-particle optics (12 atoms, 245 k-points, 196 bands, k·p interpolation between the k-points): 2.0 min on 4 vCPUs (AMD EPYC)."]}}